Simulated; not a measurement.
{"subject": "4H-SiC with O on 6.25% of the Si sites (3.0×10²¹ cm⁻³)", "series": ["Dopants on 6.25% of the Si sites of 4H-SiC (3.0×10²¹ cm⁻³)", "O on Si in 4H-SiC"], "host": {"name": "4H-SiC", "space_group": "P6_3mc", "conventional_vectors_ang": {"a": [1.539, -2.665, 0.0], "b": [-3.078, 0.0, 0.0], "c": [0.0, 0.0, -10.077]}, "about": "Its lattice was relaxed beforehand in our DFT code, with r²SCAN.", "conduction_edge_at": "M", "valence_edge_at": "Γ"}, "cell": {"about": "One neutral dopant in a periodic cell with the undoped lattice, so the dopants form an ordered array, all of them substitutional, with no pairs, clusters or compensating defects. It doesn't show whether so much can be dissolved, or how much of it would be active in a real sample. In particular, one neutral dopant can't form a negative DX centre by taking another's electron.", "formula": "Si15C16O", "nearest_dopants_apart_ang": 6.2, "vectors_ang": [[6.156, 0.0, 0.0], [-3.078, 5.331, 0.0], [0.0, 0.0, 10.077]]}, "structure": {"method": "r²SCAN in VASP 6.6.1 (our patched build), on a k-mesh of 4×4×4, shifted off Γ, with our own optimiser. PBEsol first relaxed 12 starts with no symmetry in a cell of 72 atoms: the dopant on each of the 2 distinct sites, and on the best one or two, with its neighbours moved out or in, with a bond broken in either of two ways, and shaken. r²SCAN then relaxed the lowest few there, each with the symmetry that it nearly had, and the best once more with no symmetry and a bond stretched. The lowest, and up to three others that might be lower at this concentration, were then relaxed in this cell. A form with less symmetry is taken only if it's lower by about 0.03 eV. In r²SCAN, a dopant whose valence differs from the replaced atom's began with a moment, and unless one is given lost it, or was lower without it. A hybrid's own relaxation, which wasn't run, might trap a carrier that this leaves free.", "known_error": "The search can miss a lower form for a dopant with two or more spare electrons. ", "site": "Si 2a, beside 4 C (quasi-cubic)", "point_group": "m", "keeps_the_site's_symmetry": false, "dopant's_move_ang": 0.35, "bonds_ang": ["C 1.512", "C 1.514", "C 2.816", "C 2.816"], "the_replaced_atom's_bonds_ang": ["C 1.883", "C 1.883", "C 1.883", "C 1.889"], "atoms_near_the_dopant_ang": ["O 0.000 0.000 0.000", "C 0.000 -1.340 -0.701", "C 0.000 0.047 1.513", "C -2.205 1.360 -1.104", "C 2.205 1.360 -1.104", "Si -1.541 -0.777 2.229", "Si 1.541 -0.777 2.229", "Si 1.471 -2.435 -0.272", "Si -1.471 -2.435 -0.272", "Si 0.000 1.879 2.182"], "other_forms": [{"energy_over_it_eV": 0.24, "site": "Si 2b, beside 4 C (hexagonal)", "point_group": "m", "keeps_the_site's_symmetry": false, "dopant's_move_ang": 0.33, "bonds_ang": ["C 1.511", "C 1.516", "C 2.820", "C 2.820"]}, {"energy_over_it_eV": 1.12, "site": "Si 2b, beside 4 C (hexagonal)", "point_group": "3m", "keeps_the_site's_symmetry": true, "dopant's_move_ang": 0.4, "bonds_ang": ["C 1.445", "C 2.301", "C 2.301", "C 2.301"]}], "notes": ["The dopant's neighbours lie only 1.75 Å from the next dopant's, so this structure and its levels may be peculiar to this array.", "Another site or form lies close, and the other methods might prefer it."]}, "lattice_strain": {"method": "r²SCAN in VASP 6.6.1 (our patched build): the doped cell's stress, less the undoped cell's and corrected for the plane waves' cutoff and the forces left on its atoms, over the host's stiffness. This is the strain that would free the cell, to first order, averaged over the dopant's orientations. It includes the free carriers' own effect. The bands below are at the undoped lattice, and the gap's further change is the undoped host's under this strain, in r²SCAN.", "known_error": "Against measured lattices, for 17 dopants in Si, Ge, diamond, GaAs, GaSb and two oxides, the median error in the strain over the dopants' density was 0.25 Å³, or 9%, with every sign right, which passed our check. In those oxides, Nb's in SrTiO₃ was 1% too large, and Sn's in In₂O₃ 37% too small. It has no layered host.", "mean_linear_strain_percent": 0.047, "by_axis_percent": {"across c": 0.138, "along c": -0.135}, "linear_strain_over_the_dopants'_density_ang3": 0.15, "gap's_further_change_eV": 0.016}, "bands": {"method": "Each method is a self-consistent run in VASP 6.6.1 (our patched build) on the structure above, with a Gaussian smearing of 0.08 eV and no spin–orbit coupling. Our own script unfolds its orbitals by projecting them on the host's Bloch states. A doped cell's band edge is where most of the weight of the host's edge state has gone, so the dopant's own states may lie in the gap beyond it. Where the dopant splits degenerate states, an edge or valley is the mean of those that fold onto one k-point of the cell. Changes are from the same cell with no dopant, and an edge's own shift is against the mean potential at the cores of the host's atoms beyond the dopant's neighbours. A share on an atom is that of the weight within all the atoms' spheres. Carriers count as free where over half of their orbital (or 35%, if that gives a whole number of them) lies on the host's few states nearest the edge, or nearly all on its nearest dozen, and the edge itself holds some. Two filled orbitals that share one such state evenly count as one. The plane waves reach 430 eV, with the PAW files C_GW, O_GW and Si_GW. The array folds host states near the conduction edge onto each other, and the dopant's self-consistent potential mixes them. The scattering potential is the root-mean-square matrix element between those that first become nearly level, about 0.00 eV from the edge and 1.18 Å⁻¹ apart, times the cell's volume. Where a second band is nearly level at the same wavevector, the mean includes the element with it too, which may be zero by symmetry. In the Born approximation the rate of scattering between them goes as its square. It isn't a mobility, and says nothing of scattering between other states. It's left out where the dopant mixes them strongly with further levels. Levels are from the doped cell's valence edge, and their ranges are over the k-points that were run. The dopant's own are the states with over a quarter of their weight on it, within the energies that were looked at. For these levels, an edge that isn't well defined is taken as the undoped cell's, aligned by the potential at the cores, or, in a cell with no free carriers or partly filled band, as its lowest empty level, if that is higher.", "known_error": "Which of a dopant's carriers are bound, and its own levels, weren't checked against measurements, and one dopant in a cell can't be a mixture of charge states. Mo on 6.25% of In₂O₃'s In sites has no free electrons here in HSE06, though measured Mo-doped films have 2 to 5×10²⁰ cm⁻³. In our tests on F in ZnO and Al in Si, a cutoff of 620 eV with finer grids moved the meta-GGAs' change of gap, Fermi level and mass by at most 1%. For Al in 54 atoms of Si, a finer k-mesh moved HSE06's by 3%, 1% and under 1%. The array's shape matters. For 147 dopants in two shapes of cell, scaled to one concentration, r²SCAN's change of gap differed by a median of 0.012 eV (28% of it), and for one in ten by over 0.04 eV, or more than its own size.", "HSE06, a screened hybrid": {"k_mesh": "3×3×3, through Γ", "spin": "It was run without spin.", "outcome": "It gives no free carriers.", "undoped_gap_eV": 3.137, "conduction_edge": {"shift_eV": 0.311, "weight_kept_percent": 83, "on_the_dopant_percent": 1.3, "split_between": [{"shift_eV": 0.025, "weight_percent": 24}, {"shift_eV": 0.262, "weight_percent": 26}, {"shift_eV": 0.425, "weight_percent": 17}, {"shift_eV": 0.746, "weight_percent": 11}]}, "valence_edge": {"note": "It isn't well defined, since the dopant spreads its weight over levels that lie well apart.", "split_between": [{"shift_eV": -0.402, "weight_percent": 15}, {"shift_eV": -0.024, "weight_percent": 31}, {"shift_eV": 0.368, "weight_percent": 30}]}, "gap_between_the_cell's_filled_and_empty_bands_at_the_k_points_run_eV": 2.781, "conduction_band_at_the_level_that_one_electron_for_each_dopant_would_reach": {"slope_over_the_undoped_band's": 0.65, "at_each_pair_of_k_points": [0.7, 0.77, 0.53], "with_only_the_seven_nearest_put_down_to_the_array": 0.63, "with_the_array's_own_slowing": 0.66, "weight_kept_percent": 71, "on_the_dopant_percent": 4.0, "mostly_in_its_shell": "p", "on_the_replaced_atom_when_undoped_percent": 4.6}, "scattering_potential_for_electrons_eV_ang3": 35.0, "impurity_bands_in_the_gap": [{"mean_eV": 0.07, "range_eV": [-0.1, 0.38], "filled_percent": 100, "on_the_dopant_percent": 27, "on_its_neighbours_percent": 26, "can_hold_electrons": 2}], "energies_looked_at_eV": [-1.2, 6.7]}, "r²SCAN, a meta-GGA": {"k_mesh": "6×6×6, shifted off Γ", "spin": "It was run without spin.", "outcome": "It gives no free carriers.", "undoped_gap_eV": 2.605, "conduction_edge": {"shift_eV": 0.284, "weight_kept_percent": 81, "on_the_dopant_percent": 2.0, "split_between": [{"shift_eV": 0.018, "weight_percent": 24}, {"shift_eV": 0.252, "weight_percent": 27}, {"shift_eV": 0.371, "weight_percent": 12}, {"shift_eV": 0.726, "weight_percent": 10}]}, "valence_edge": {"note": "It isn't well defined, since the dopant spreads its weight over levels that lie well apart.", "split_between": [{"shift_eV": -0.399, "weight_percent": 13}, {"shift_eV": -0.327, "weight_percent": 9}, {"shift_eV": -0.001, "weight_percent": 30}, {"shift_eV": 0.467, "weight_percent": 26}]}, "gap_between_the_cell's_filled_and_empty_bands_at_the_k_points_run_eV": 2.103, "impurity_bands_in_the_gap": [{"mean_eV": 0.19, "range_eV": [-0.06, 0.52], "filled_percent": 100, "on_the_dopant_percent": 34, "on_its_neighbours_percent": 25, "can_hold_electrons": 2}], "dopant's_own_levels": [{"shell": "p", "lies": "in the gap", "mean_eV": 0.19, "range_eV": [-0.06, 0.52], "filled_percent": 100, "on_the_dopant_percent": 34}], "energies_looked_at_eV": [-1.1, 6.0]}, "TASK, a meta-GGA made for band gaps": {"k_mesh": "6×6×6, shifted off Γ", "spin": "It was run without spin.", "outcome": "It gives no free carriers.", "undoped_gap_eV": 2.955, "conduction_edge": {"note": "It isn't well defined, since the dopant spreads its weight over levels that lie well apart.", "split_between": [{"shift_eV": 0.029, "weight_percent": 24}, {"shift_eV": 0.281, "weight_percent": 27}, {"shift_eV": 0.378, "weight_percent": 10}, {"shift_eV": 0.858, "weight_percent": 9}]}, "valence_edge": {"note": "It isn't well defined, since the dopant spreads its weight over levels that lie well apart.", "split_between": [{"shift_eV": -0.411, "weight_percent": 14}, {"shift_eV": -0.322, "weight_percent": 8}, {"shift_eV": 0.019, "weight_percent": 30}, {"shift_eV": 0.524, "weight_percent": 25}]}, "gap_between_the_cell's_filled_and_empty_bands_at_the_k_points_run_eV": 2.406, "impurity_bands_in_the_gap": [{"mean_eV": 0.24, "range_eV": [-0.04, 0.58], "filled_percent": 100, "on_the_dopant_percent": 35, "on_its_neighbours_percent": 25, "can_hold_electrons": 2}], "dopant's_own_levels": [{"shell": "p", "lies": "in the gap", "mean_eV": 0.23, "range_eV": [-0.04, 0.58], "filled_percent": 100, "on_the_dopant_percent": 35}], "energies_looked_at_eV": [-1.1, 6.5]}, "LAK, a meta-GGA made for gaps and bonding": {"k_mesh": "6×6×6, shifted off Γ", "spin": "It was run without spin.", "outcome": "It gives no free carriers.", "undoped_gap_eV": 3.008, "conduction_edge": {"shift_eV": 0.268, "weight_kept_percent": 82, "on_the_dopant_percent": 2.0, "split_between": [{"shift_eV": 0.004, "weight_percent": 24}, {"shift_eV": 0.244, "weight_percent": 27}, {"shift_eV": 0.318, "weight_percent": 12}, {"shift_eV": 0.719, "weight_percent": 10}]}, "valence_edge": {"note": "It isn't well defined, since the dopant spreads its weight over levels that lie well apart.", "split_between": [{"shift_eV": -0.396, "weight_percent": 14}, {"shift_eV": -0.324, "weight_percent": 8}, {"shift_eV": 0.006, "weight_percent": 30}, {"shift_eV": 0.489, "weight_percent": 26}]}, "gap_between_the_cell's_filled_and_empty_bands_at_the_k_points_run_eV": 2.473, "impurity_bands_in_the_gap": [{"mean_eV": 0.22, "range_eV": [-0.03, 0.54], "filled_percent": 100, "on_the_dopant_percent": 35, "on_its_neighbours_percent": 25, "can_hold_electrons": 2}], "dopant's_own_levels": [{"shell": "p", "lies": "in the gap", "mean_eV": 0.22, "range_eV": [-0.03, 0.54], "filled_percent": 100, "on_the_dopant_percent": 36}], "energies_looked_at_eV": [-1.1, 6.4]}, "agreement": "The methods agree on the number of free carriers."}, "run_times": ["PBEsol relaxation of a doped cell in VASP, 12 runs (72 atoms): 322 to 1,408 s each on 8 vCPUs (AMD EPYC, Intel Xeon).", "r²SCAN relaxation of a doped cell in VASP, 6 runs (72 atoms): 967 to 2,478 s each on 32 vCPUs (AMD EPYC, Intel Xeon).", "r²SCAN relaxation of a doped cell in VASP, 2 runs (32 atoms): 824 to 914 s each on 16 vCPUs (Intel Xeon).", "r²SCAN relaxation of a doped cell in VASP (32 atoms): 436 s on 8 vCPUs (Intel Xeon).", "r²SCAN bands of the doped cell in VASP (32 atoms): 531 s on 16 vCPUs (AMD EPYC).", "r²SCAN stress of the doped cell in VASP (32 atoms): 588 s on 16 vCPUs (AMD EPYC).", "r²SCAN stress of the undoped cell in VASP (32 atoms): 356 s on 8 vCPUs (AMD EPYC).", "r²SCAN bands of the undoped cell in VASP (32 atoms): 197 s on 16 vCPUs (AMD EPYC).", "TASK bands of the doped cell in VASP (32 atoms): 467 s on 16 vCPUs (AMD EPYC).", "TASK bands of the undoped cell in VASP (32 atoms): 255 s on 16 vCPUs (AMD EPYC).", "LAK bands of the doped cell in VASP (32 atoms): 295 s on 16 vCPUs (AMD EPYC).", "LAK bands of the undoped cell in VASP (32 atoms): 255 s on 16 vCPUs (AMD EPYC).", "HSE06 bands of the doped cell in VASP (32 atoms): 1,088 s on 32 vCPUs (AMD EPYC).", "HSE06 bands of the undoped cell in VASP (32 atoms): 1,070 s on 32 vCPUs (Intel Xeon)."]}